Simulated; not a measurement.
{"formula": "Sr2GdCu2RuO8", "space_group": "P4/mbm", "property": "plasma frequency and Fermi velocity", "method": {"name": "r²SCAN+U (U = 3 eV on Cu)", "program": "The DFT code and BoltzTraP2 26.3.1", "known_error": "In our tests on 28 metals, its plasma frequencies missed the measured ones by 13% in the median and were mostly too high, most of all in the magnets Fe and FeSn, at 1.7 and 2.6 times the measured."}, "notes": ["BoltzTraP2 interpolated the bands from 492 irreducible k-points. The sums over the Fermi surface are at 300 K, without spin–orbit coupling. The plasma frequency is Drude's, unscreened. All electrons are taken to have one mean free path λ, which isn't calculated. Correlations that make electrons heavier are left out.", "These figures depend on the U, and this method can leave a real Mott insulator metallic.", "These are the figures of the magnetic order that is given, and can change much with that order.", "The remaining notes are on the crystal's structure and ground state.", "r²SCAN+U can choose the wrong magnetic order, or give one to a crystal that really has none."], "caution": "Some of these results are doubtful; see the notes after them.", "values": {"plasma_frequency_eV": 0.99, "rms_fermi_velocity_1e5_m_per_s": 2.62, "resistivity_times_mean_free_path_1e-16_ohm_m2": 158, "lowest_plasma_frequency_eV": 0.02, "highest_plasma_frequency_eV": 1.21, "resistivity_times_mean_free_path_along_best_axis_1e-16_ohm_m2": 105, "resistivity_times_mean_free_path_along_worst_axis_1e-16_ohm_m2": null}, "structure": {"cell": {"a": 5.419, "c": 11.597}, "sites": [["Sr", "4f", 0, 0.5, 0.1945], ["Gd", "2c", 0, 0.5, 0.5], ["Cu", "4e", 0, 0, 0.3578], ["Ru", "2a", 0, 0, 0], ["O", "4e", 0, 0, 0.1662], ["O", "4g", 0.1902, 0.6902, 0], ["O", "8k", 0.2507, 0.7507, 0.3723]], "relaxed_in": "r²SCAN+U (U = 3 eV on Cu)", "starting_structure": "a calculated one from the Materials Project"}, "ground_state": {"method": "r²SCAN+U", "program": "dft", "energy_above_hull_meV_per_atom": 15, "magnetic_order": "antiferromagnetic", "kind_of_order_is_decided_in_this_method": false}, "notes_on_the_results": {"notes": ["The plasma frequency is 1.21 eV in the ab plane and 0.02 along c, with a root mean square of 0.99. On their own k-mesh, these sums have 0.067 states per eV and atom at the Fermi level.", "The resistivity times λ is 105 × 10⁻¹⁶ Ω m² in the ab plane and over 100000 along c, with a harmonic mean of 158. A product of over 999 isn't given as a value, since it is only rough, and the k-mesh's noise can make it far too low.", "A plasma frequency under 0.2 eV may be mostly the k-mesh's noise.", "In this method it has few carriers, whose number rests on a slight overlap of the bands, so these figures are only rough.", "The remaining notes are on the crystal's structure and ground state.", "Learned potentials relaxed some other structures of this formula and put them higher, and DFT didn't calculate them, so one may still be lower.", "The magnetic order is undecided, since the lowest states are too close to rank with confidence.", "The crystal comes out as a metal with its U, which suits insulators: a U favours moments, and an order of charges or orbitals that would open a gap can be missed.", "The ground state leaves out spin–orbit coupling, which is strong on Ru, and can change or remove the moments, and with them the order and any gap."]}, "run_times": {"this_property": ["r²SCAN+U single point with band energies, 6 runs (28 atoms, 392 k-points, spin-polarised): from 3.8 min (bands at 76 k-points) to 6.6 min (bands at 320 k-points) on 16 vCPUs (AMD EPYC), summing to 34 min.", "BoltzTraP2, band interpolation and Boltzmann transport, 3 runs (28 atoms, 8 bands): from 4 s (76 irreducible k-points) to 4 s (492 irreducible k-points) on 4 vCPUs (Intel Xeon), summing to 12 s.", "Together these used 9.0 vCPU-hours."]}}